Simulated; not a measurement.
{"formula": "C22H32F12N8P2Pd", "space_group": "P-1", "property": "Bader charges", "method": {"name": "r²SCAN+rVV10, with Bader's analysis of the density", "program": "our DFT code", "known_error": "In our tests on over 100 crystals, our DFT code's and VASP's mean charges of an element differed by 0.01 e in the median, and by about 0.3 e at most, in perchlorates, where our DFT code's match a calculation with all the electrons."}, "notes": ["Sites are numbered by element in the order of the structure's list, and are given only where an element's atoms differ by 0.05 e or more.", "A Bader charge is not an oxidation state: in a salt it's usually smaller, and in an alloy it also counts how the atoms share the space.", "Our own script averages the atoms' charges, and gives any maximum of the density on a bond between two like atoms of a non-metal or metalloid to those atoms.", "The remaining notes are on the crystal's structure and ground state.", "In a crystal of molecules, the gap in r²SCAN+rVV10 was typically 35 to 45% narrower than by G₀W₀ in our tests."], "values": {"mean_charges_e": {"N": -1.33, "H": 0.08, "Pd": 0.51, "C": 0.43, "P": 4.0, "F": -0.83}, "charges_of_unlike_sites_e": {"H1": 0.01, "H2": 0.11, "H3": 0.14, "H4": 0.02, "H5": 0.06, "H6": 0.08, "H7": 0.16, "H8": 0.04, "H9": 0.14, "H10": 0.17, "H11": 0.07, "H12": 0.07, "H13": 0.03, "H14": 0.14, "H15": 0.01, "H16": 0.06, "C1": 0.71, "C2": 0.9, "C3": 0.0, "C4": 0.9, "C5": 0.38, "C6": 0.34, "C7": 0.38, "C8": 0.41, "C9": 0.35, "C10": 0.39, "C11": -0.02}, "mean_basin_volumes_Å3": {"N": 11.0, "H": 6.1, "Pd": 19.8, "C": 9.3, "P": 2.1, "F": 14.6}}, "structure": {"cell": {"a": 7.629, "b": 9.774, "c": 10.922, "alpha": 62.3, "beta": 76.76, "gamma": 92.08}, "sites": [["N", "2i", 0.0776, 0.6722, 0.1279], ["N", "2i", 0.1235, 0.8001, 0.2587], ["N", "2i", 0.1603, 0.7705, 0.8986], ["N", "2i", 0.2528, 0.0367, 0.1708], ["H", "2i", 0.0529, 0.1771, 0.2905], ["H", "2i", 0.0484, 0.5596, 0.348], ["H", "2i", 0.1258, 0.3273, 0.7068], ["H", "2i", 0.1223, 0.7208, 0.6731], ["H", "2i", 0.1326, 0.9206, 0.5537], ["H", "2i", 0.1826, 0.9944, 0.7326], ["H", "2i", 0.178, 0.4533, 0.1855], ["H", "2i", 0.2106, 0.2641, 0.0489], ["H", "2i", 0.2804, 0.5793, 0.8875], ["H", "2i", 0.2515, 0.6891, 0.4308], ["H", "2i", 0.3478, 0.8859, 0.698], ["H", "2i", 0.3992, 0.2463, 0.1203], ["H", "2i", 0.3724, 0.1769, 0.8771], ["H", "2i", 0.4127, 0.994, 0.321], ["H", "2i", 0.4379, 0.8424, 0.0513], ["H", "2i", 0.5026, 0.345, 0.8531], ["Pd", "1a", 0, 0, 0], ["C", "2i", 0.0195, 0.6672, 0.2667], ["C", "2i", 0.0786, 0.8021, 1.0038], ["C", "2i", 0.0934, 0.832, 0.667], ["C", "2i", 0.1322, 0.9481, 0.153], ["C", "2i", 0.1597, 0.5618, 0.1008], ["C", "2i", 0.2035, 0.88, 0.7439], ["C", "2i", 0.2105, 0.6236, 0.9557], ["C", "2i", 0.2358, 0.7957, 0.3426], ["C", "2i", 0.3258, 0.2019, 0.068], ["C", "2i", 0.3172, 0.9456, 0.2869], ["C", "2i", 0.4482, 0.2216, 0.9283], ["P", "2i", 0.393, 0.313, 0.4364], ["F", "2i", 0.185, 0.223, 0.493], ["F", "2i", 0.3166, 0.4767, 0.3959], ["F", "2i", 0.3837, 0.2861, 0.5949], ["F", "2i", 0.4034, 0.3396, 0.2757], ["F", "2i", 0.3996, 0.5947, 0.624], ["F", "2i", 0.4673, 0.1494, 0.4749]], "relaxed_in": "r²SCAN+rVV10", "starting_structure": "a measured one from the Crystallography Open Database"}, "ground_state": {"method": "r²SCAN+rVV10", "program": "our DFT code", "energy_above_hull_meV_per_atom": 193, "magnetic_order": "none"}, "notes_on_the_results": {"notes": ["The remaining notes are on the crystal's structure and ground state.", "Its volume ends 10% smaller than in the measured structure from which it began. The calculation leaves out thermal and zero-point expansion."]}, "run_times": {"this_property": ["Our DFT code, r²SCAN+rVV10 single point with Bader charges (77 atoms, 72 k-points): 2.0 min on 16 vCPUs (Intel Xeon)."]}}